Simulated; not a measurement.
{"property": "adsorption energy", "adsorbate": "AlMe3", "adsorbate_name": "trimethylaluminium", "adsorbate_formula": "C3H9Al", "surface": "bare anatase TiO₂(101)", "series": ["Adsorption of the methylaluminium chlorides on bare anatase TiO₂(101), changing the number of Cl", "Adsorption of compounds of Al on bare anatase TiO₂(101), changing the ligands", "Adsorption of the compounds MMe3 on bare anatase TiO₂(101), changing the central atom M", "Adsorption of AlMe3 on bare oxides, changing the oxide", "Adsorption of AlMe3 on bare TiO₂ and SrTiO₃, changing the form and face"], "definition": "The energy of the slab with one adsorbate, less those of the relaxed clean slab and the free adsorbate, so that a negative one means binding. It has no zero-point, thermal or spin–orbit term.", "method": "Plane-wave PAW DFT, with a dipole correction and Gaussian smearing of 0.01 eV, extrapolated to none. r²SCAN+rVV10 relaxed the slabs at a cutoff of 570 eV with the Γ point. rev-vdW-DF2, RPBE-D3, HSE06-D3 and ωB97M-V are self-consistent single points on those structures, at 510 eV (570 for ωB97M-V). D3 is the dftd3 library's, with zero damping for RPBE and Becke–Johnson damping for HSE06. The free adsorbate is in a box, at Γ, relaxed from a conformer that the learned potential OrbMol chose. The DFT code's cutoffs are the middle of a smooth edge, and its single points have its search for lower electronic states. The slab's runs have no spin, and that with the adsorbate was tested for a magnetic state. Another of this case's structures may have a partly filled band, so this one and the clean slab also had single points with a Γ-centred 3×3 mesh. Those move its energy in r²SCAN+rVV10 only by 0.01 eV (1% of the first value), and the first mesh's values are kept. The lowest few structures were ranked again on the denser mesh, which gives the other relaxed structures' energies.", "slab": "The slab was cut from the bulk crystal, with 4 corrugated layers, of which the lowest is held. Its back is bare and relaxed. Its cell has 96 O and 48 Ti, and one adsorbate on one side, which is 0.86 per nm².", "search": "The learned potential PET-MAD with D3 and another learned potential proposed poses from 240 starts and 48 further moves. DFT took a few steps in 10 trials, and went on to relax 5. The search was for the whole molecule, and didn't look for its reactions, whose products may lie much lower. Starts were put in contact, so a barrier may lie between the gas and a structure here.", "known_errors": "Against 25 measured energies of small molecules on bare MgO, TiO₂ and ZnO, r²SCAN+rVV10 passed our check. It missed them by 0.12 eV on average (20% of their mean), always binding too strongly, and changes between like cases by 0.08 eV (23%). The other methods' errors in the energies were 9% in rev-vdW-DF2, 17% in RPBE-D3, 24% in HSE06-D3 and 19% in ωB97M-V. None of those adsorbates had Al, so this case counts as unchecked. In 76 adsorptions of molecules on silicon and, less often, its oxide and nitride, mostly weak ones, the mean differences from our values corrected to CCSD(T) were 8% (0.05 eV) for r²SCAN+rVV10, 10% for rev-vdW-DF2, 12% for ωB97M-V, 15% for RPBE-D3 and 17% for HSE06-D3. In 70 random cases, two searches that were at least as thorough as this one differed by over 0.05 eV in five (by up to 1.2 eV, or about 50%), and in a sixth only one of them found a minimum with the molecule whole. So a lower structure is missed in a few per cent or more. In 25 cases, 1.3 to 2 times the area moved the energy by 0.02 eV on average (1%), and 0.19 at most. In 27 cases on nine crystalline faces, a slab half as thick again moved it by 0.01 eV on average (1%) and 0.08 at most, but on rutile TiO₂(110) the thickness moved it by up to 0.3 eV (12%).", "notes": ["The energies count from a single molecule, but its vapour can be largely dimers or larger clusters, from which it would bind less strongly."], "adsorption_energy_eV": {"r²SCAN+rVV10": -1.65, "rev-vdW-DF2": -1.37, "RPBE-D3": -1.37, "HSE06-D3": -1.8, "ωB97M-V": -1.59}, "agreement": "The 5 functionals agree on the sign. They span 0.43 eV, or 26% of r²SCAN+rVV10's value.", "the_same_from_half_of_Al2Me6_eV": {"r²SCAN+rVV10": -1.09, "rev-vdW-DF2": -0.93, "RPBE-D3": -0.96, "HSE06-D3": -1.28, "ωB97M-V": -1.11}, "log10_of_the_desorption_rate_per_s": {"about": "Only an estimate, which takes the binding energy for the barrier. Its prefactor of 1e16 per second is assumed, and could be off by two or three powers of ten. Each 0.1 eV of error in the energy is about another, and r²SCAN+rVV10 mostly binds too strongly, so the true rate is probably higher, and may lie outside the range. A reaction may come first.", "150 °C": {"r²SCAN+rVV10": -4, "range_over_the_functionals": [-5, 0]}, "300 °C": {"r²SCAN+rVV10": 1, "range_over_the_functionals": [0, 4]}}, "in_r²SCAN+rVV10": {"geometry": {"about": "A bond here is a distance within 0.4 Å of the sum of two covalent radii, or 0.3 Å with H.", "binding": "Its Al is bonded to 1 O of the surface; 1 of its C is bonded to 1 Ti of the surface.", "bonds_to_the_surface": {"adsorbate Al (which had bonds to 3 C) to surface O (which had bonds to 2 Ti)": {"ang": [1.82], "bond_index_ICOBI": [0.5]}, "adsorbate C (which had bonds to 1 Al and 3 H) to surface Ti (which had bonds to 5 O)": {"ang": [2.37], "bond_index_ICOBI": [0.4]}}, "height_of_its_lowest_C_over_the_outermost_O_ang": 1.58, "its_most_changed_bonds_free_and_adsorbed_ang": {"Al–C": [[1.953, 2.112], [1.953, 1.956], [1.953, 1.955]]}, "angles_free_and_adsorbed_deg": {"at its bonded Al": [[120.0, 120.0, 120.0], [107.4, 111.5, 119.3]]}, "largest_move_in_the_slab_but_for_H_ang": {"Ti": 0.19}, "shortest_distance_to_its_periodic_images_ang": 6.13}, "parts_of_the_energy_eV": {"straining_the_slab": 0.55, "straining_the_adsorbate": 0.92, "between_its_periodic_images_without_the_slab": 0.0, "joining_the_two_in_those_shapes": -3.12}, "rVV10's_term_within_the_whole_eV": -0.37, "bader_charges_e": {"net_on_the_adsorbate's_atoms": 0.24, "at_its_closest_bonds_before_and_after": {"adsorbate Al (which had bonds to 3 C)": [2.35, 2.43], "surface O (which had bonds to 2 Ti)": [-1.04, -1.33], "adsorbate C (which had bonds to 1 Al and 3 H)": [-0.75, -0.73], "surface Ti (which had bonds to 5 O)": [2.29, 2.31]}}, "dipole_of_the_free_adsorbate_debye": 0.0, "shift_of_the_vacuum_level_on_adsorption_eV": 0.16, "other_relaxed_structures": [{"binding": "Its Al is bonded to 1 O of the surface.", "closest_bonds": ["adsorbate Al (which had bonds to 3 C) to surface O (which had bonds to 2 Ti), 1.91 Å"], "energy_from_the_same_zero_eV": -1.57}, {"binding": "It is split into C2H6Al (bonded to the surface's O) and CH3 (bonded to the surface's O). Within the adsorbate 1 Al–C bond opened. Within the slab 1 Ti–O bond opened.", "energy_from_the_same_zero_eV": -1.41}], "structure": {"about": "In Å, from the slab's nearest atom, with z along the outward normal.", "cell_ang": [[11.325, 0.0, 0.0], [0.0, 10.247, 0.0], [0.0, 0.0, 34.0]], "adsorbate": ["Al 0.02 -0.39 1.78", "C 1.73 0.12 2.57", "H 1.73 -0.06 3.65", "H 1.93 1.19 2.44", "H 2.59 -0.41 2.16", "C -0.12 -2.48 1.51", "H 0.58 -2.54 2.35", "H 0.15 -3.38 0.94", "H -1.13 -2.67 1.89", "C -1.64 0.21 2.62", "H -2.54 -0.07 2.06", "H -1.74 -0.21 3.63", "H -1.65 1.30 2.74"], "nearest_atoms_of_the_slab": ["O 0.00 0.00 0.00", "Ti -0.02 -1.81 -0.76", "O -0.02 -3.62 -1.52", "O -3.81 -0.11 -0.08", "O 3.77 -0.11 -0.08", "O 1.89 -2.22 -0.72", "O 1.85 -5.21 -0.09", "O -1.94 -2.22 -0.74", "O -1.90 -5.21 -0.09", "Ti 1.88 -4.05 -1.52", "Ti -1.93 -4.05 -1.52", "Ti 3.77 -1.71 -0.94", "Ti -0.02 1.07 -1.53", "Ti -3.81 -1.71 -0.95"]}}, "orbital_levels_from_the_vacuum_eV": {"about": "A thin slab's edges differ from a thick crystal's, and may be those of either face. An empty level within 1.2 eV of the vacuum is left out.", "r²SCAN+rVV10": {"clean_slab_over_the_whole_zone": {"highest_filled": -7.73, "lowest_empty": -4.96}, "free_adsorbate": {"highest_filled": -6.51}, "clean_slab_on_the_mesh": {"highest_filled": -7.85, "lowest_empty": -4.96}, "with_the_adsorbate_on_the_mesh": {"highest_filled": -6.35, "lowest_empty": -5.13, "shares_of_those_on_the_adsorbate": [0.96, 0.0]}}, "HSE06": {"clean_slab_over_the_whole_zone": {"highest_filled": -8.46, "lowest_empty": -4.55}, "free_adsorbate": {"highest_filled": -7.15}, "clean_slab_on_the_mesh": {"highest_filled": -8.58, "lowest_empty": -4.55}, "with_the_adsorbate_on_the_mesh": {"highest_filled": -6.94, "lowest_empty": -4.75, "shares_of_those_on_the_adsorbate": [0.96, 0.0]}}}, "runs_below": "They are those on the slab with its adsorbate, and any that ran out of memory. The references' had like inputs, and are left out with their warnings. The first steps were stopped after six on purpose, which the DFT code can call a failure.", "run_times": ["relaxations with a learned potential, and not DFT (157 atoms): 29 s on one shared H100.", "search for poses with the learned potential PET-MAD-S 1.6.0 and D3 (157 atoms): 1,452 s on 16 vCPUs (AMD EPYC).", "r²SCAN+rVV10 first steps from several poses in the DFT code, 3 runs (157 atoms): 324 to 634 s each on 8 vCPUs (AMD EPYC).", "r²SCAN+rVV10 relaxation, 5 runs (157 atoms): 53 to 302 s each on 8 vCPUs (AMD EPYC).", "run in the DFT code that needed more memory, 2 runs: 50 to 296 s each on 8 vCPUs (AMD EPYC).", "r²SCAN+rVV10 single point, 4 runs (157 atoms): 318 to 932 s each on 16 vCPUs (AMD EPYC 9755, Intel Xeon).", "r²SCAN+rVV10 single point, 2 runs (157 atoms): 282 to 515 s each on 8 vCPUs (AMD EPYC).", "rev-vdW-DF2 and RPBE single points (157 atoms): 67 s on 8 vCPUs (AMD EPYC).", "HSE06 single point (157 atoms): 19 s on one H200.", "ωB97M-V single point (157 atoms): 30 s on one H200."]}